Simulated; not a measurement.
{"material": "amorphous As₂₆Ge₁₄S₆₀", "nominal_atomic_percent": {"As": 26.0, "Ge": 14.0, "S": 60.0}, "how_its_cells_were_made": "A learned potential (a NEP) cooled 6 melts of about 100 atoms (starting temperature 1200 K) at 0.7 K/ps, under 0.3 GPa, and another, PET-MAD, annealed them. VASP, in r²SCAN+rVV10 without spin, then relaxed each glass's atoms and volume at 0 K. The melts were cooled under a load, which was chosen to bring six trial glasses near their measured densities. So fast a quench leaves more disorder than a real glass has, and the composition may really crystallise or unmix.", "cell": "Number 5 of 6. One cell's values scatter about the glass's.", "atoms_in_the_cell": {"As": 26, "Ge": 14, "S": 60}, "structure": {"method": "A learned potential's quench, last relaxed in r²SCAN+rVV10 by our DFT code.", "cubic_cell_side_angstrom": 14.012, "positions_angstrom": {"As": [[5.34, 2.21, 2.63], [5.71, 7.58, 4.17], [0.79, 3.8, 13.36], [12.18, 7.07, 9.04], [9.26, 3.37, 9.84], [1.34, 12.28, 1.67], [7.43, 7.37, 11.43], [4.31, 11.66, 11.21], [4.78, 5.61, 6.85], [0.29, 7.02, 2.9], [13.34, 9.31, 8.93], [12.9, 3.77, 4.28], [8.04, 4.3, 12.83], [8.56, 10.3, 11.06], [3.8, 13.98, 13.37], [2.35, 2.77, 4.55], [12.38, 0.66, 6.22], [11.63, 11.92, 10.85], [13.61, 7.43, 5.8], [8.63, 0.38, 4.5], [8.66, 3.95, 3.44], [0.18, 2.47, 1.48], [1.36, 2.3, 10.68], [4.68, 6.55, 12.98], [6.21, 0.31, 4.03], [3.45, 8.56, 10.29]], "Ge": [[5.65, 9.78, 5.46], [8.86, 9.26, 4.44], [8.33, 13.88, 12.27], [11.33, 6.84, 4.9], [6.59, 4.83, 9.18], [1.3, 13.88, 6.09], [10.75, 0.67, 9.52], [7.9, 13.69, 1.18], [4.29, 11.94, 6.88], [11.67, 9.1, 2.38], [13.29, 10.86, 13.97], [7.55, 12.7, 8.81], [2.88, 6.95, 1.32], [1.31, 6.12, 10.14]], "S": [[13.49, 2.69, 11.85], [9.27, 13.91, 8.0], [3.25, 13.66, 11.17], [4.24, 11.42, 4.71], [3.92, 5.12, 0.51], [7.7, 6.45, 13.51], [10.98, 7.02, 2.67], [11.24, 2.77, 8.91], [13.06, 12.46, 1.49], [6.2, 12.85, 2.31], [13.49, 5.99, 7.53], [10.28, 10.57, 3.32], [9.51, 0.53, 2.44], [2.41, 12.79, 7.7], [2.5, 7.25, 3.48], [11.72, 9.3, 0.15], [1.93, 4.16, 9.38], [2.47, 0.47, 4.29], [0.75, 6.99, 0.68], [7.23, 1.2, 13.65], [5.47, 3.61, 7.68], [7.67, 10.81, 5.49], [13.71, 9.23, 3.3], [7.85, 10.51, 8.9], [8.81, 12.24, 13.71], [10.99, 4.64, 5.17], [12.22, 1.62, 4.15], [2.4, 10.44, 10.82], [8.19, 2.63, 5.1], [13.44, 12.77, 5.57], [9.92, 4.67, 11.61], [6.82, 3.69, 2.03], [7.51, 8.17, 3.0], [13.26, 9.48, 6.68], [6.38, 3.92, 11.22], [6.81, 13.62, 10.7], [12.59, 4.04, 2.04], [2.63, 2.74, 12.53], [4.32, 8.33, 0.31], [2.42, 7.1, 11.89], [9.75, 7.94, 6.02], [11.3, 10.32, 9.3], [1.63, 13.93, 0.15], [2.02, 7.7, 8.71], [10.21, 0.91, 11.69], [6.72, 9.39, 12.14], [4.49, 3.33, 4.51], [2.05, 3.4, 2.37], [6.65, 6.14, 5.61], [8.7, 5.09, 8.5], [9.44, 8.23, 10.84], [5.97, 13.4, 7.37], [13.21, 6.25, 10.87], [4.56, 11.82, 13.46], [0.29, 1.6, 7.07], [1.41, 10.4, 0.37], [4.75, 9.87, 7.58], [5.48, 6.7, 8.8], [13.57, 11.36, 11.81], [12.64, 13.53, 9.56]]}}, "density": {"method": "The volume that VASP's r²SCAN+rVV10 gave after the learned potential's quench.", "known_error": "It was about 4% under the measured density in 32 chalcogenide glasses and films.", "g_per_cm3": 2.95}, "thermal_conductivity": {"method": "Calculated by the harmonic theory of Allen and Feldman, in r²SCAN+rVV10 without spin, by our plane-wave PAW DFT code. That relaxed the cell's atoms again at its volume, to 0.003 eV/Å, and found its force constants by perturbation theory, at 300 eV and Γ. They were interpolated to 4×4×4 wavevectors. The long-ranged forces of the Born charges are left out in this cell, where the filled and empty levels at that k-point, which may be a defect's, lie within 0.5 eV, and the levels there are smeared by 0.05 eV. A mode's diffusivity sums its couplings to the others by the heat flux, and we gave that sum's delta function a Gaussian's standard deviation of 0.57 meV, which is four spacings of the lower half of the modes. The modes have Bose–Einstein statistics, and the structure is frozen at every temperature. Anharmonicity, the long free paths of sound waves, any electrons' heat and a film's interfaces are left out.", "known_error": "It usually reads low, and it failed its check on changes. For about 35 chalcogenide glasses and films at room temperature, it gave a median of about 0.75 of the measured value, and 0.6 to 1.15 for eight in ten. Most bulk selenides read about 0.7, as did Ge₂Sb₂Te₅, the best-measured film, while one laboratory's films and two Te-rich glasses mostly read high. It followed the changes among bulk Ge–Ga–Se glasses, but among like tellurides it did worse than assuming none. Other temperatures are unchecked, and many such glasses soften or crystallise below 600 K.", "cautions": ["Some of these results are doubtful; see the notes after them."], "at_300_k_w_per_m_k": 0.168, "along_x_y_and_z_at_300_k_w_per_m_k": [0.163, 0.177, 0.164], "by_temperature_w_per_m_k": {"100 K": 0.139, "150 K": 0.154, "200 K": 0.161, "250 K": 0.165, "300 K": 0.168, "400 K": 0.171, "500 K": 0.172, "600 K": 0.173}, "notes_on_the_results": {"cautions": ["In this cell, some interpolated modes away from Γ are imaginary, and are left out."]}}, "run_times": ["r²SCAN+rVV10 relaxation, perturbation theory and Allen–Feldman sums in our DFT code (100 atoms): 689 s on 16 vCPUs (AMD EPYC)."]}